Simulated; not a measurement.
{"formula": "La4Pt2Bi", "space_group": "Cmcm", "property": "Bader charges", "method": {"name": "r²SCAN, with Bader's analysis of the density", "program": "our DFT code", "known_error": "In our tests on over 100 crystals, our DFT code's and VASP's mean charges of an element differed by 0.01 e in the median, and by about 0.3 e at most, in perchlorates, where our DFT code's match a calculation with all the electrons."}, "notes": ["Sites are numbered by element in the order of the structure's list, and are given only where an element's atoms differ by 0.05 e or more.", "A Bader charge is not an oxidation state: in a salt it's usually smaller, and in an alloy it also counts how the atoms share the space.", "Our own script averages the atoms' charges, and gives any maximum of the density on a bond between two like atoms of a non-metal or metalloid to those atoms.", "Electrons between the atoms, as in an electride, count as an atom's unless the density has a maximum there.", "The values leave out spin–orbit coupling."], "caution": "The crystal's structure or ground state is in some doubt; see the notes after the results.", "values": {"mean_charges_e": {"La": 1.38, "Pt": -1.92, "Bi": -1.67}, "charges_of_unlike_sites_e": {"La1": 1.52, "La2": 1.36, "La3": 1.32}, "mean_basin_volumes_Å3": {"La": 26.4, "Pt": 35.8, "Bi": 48.3}}, "structure": {"cell": {"a": 4.385, "b": 14.11, "c": 14.582}, "sites": [["La", "4a", 0, 0, 0], ["La", "4c", 0, 0.4381, 0.25], ["La", "8f", 0, 0.2651, 0.6127], ["Pt", "8f", 0, 0.3693, 0.0592], ["Bi", "4c", 0, 0.1127, 0.25]], "relaxed_in": "r²SCAN", "starting_structure": "a calculated one from the Alexandria database"}, "ground_state": {"method": "r²SCAN", "program": "our DFT code", "energy_above_hull_meV_per_atom": 33, "magnetic_order": "none"}, "notes_on_the_results": {"notes": ["The remaining notes are on the crystal's structure and ground state.", "No moments are counted, by the atomic spheres and the net moment, but the run that gives the ground state's energy is spin-polarised, which the real crystal may not be. Its spin density's absolute value adds up to 0.08 μB per atom. Other results here may be for a state without spin."]}, "run_times": {"this_property": ["Our DFT code, r²SCAN single point with Bader charges (14 atoms, 192 k-points, spin-polarised): 99 s on 16 vCPUs (AMD EPYC)."]}}